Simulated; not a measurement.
{"formula": "K2LiAlH6", "space_group": "R-3m", "property": "point defect", "of": {"defect": "Al on Li's site"}, "method": {"name": "r²SCAN supercell at one k-point, searched from several starting structures in PBEsol, corrected for its size, and set against HSE06's band edges", "program": "VASP 6.6.1, with our DFT code for the band edges and the permittivity, and pydefect 0.10.1 for the correction"}, "notes": ["Charges from +2 to 0 were calculated, in a supercell of 60 atoms whose images lie 9.6 Å apart. There, at one mean-value k-point, away from Γ, VASP relaxed eleven defect structures with PBEsol, and then, with r²SCAN, the best at each charge that the defect held. A relaxation stops, often at its first step in the second functional, once it is predicted to gain under 4 meV more in the first or 8 meV in the second, and that gain is counted. One that runs out of steps may have up to 50 meV left. The size correction (after Kumagai and Oba) uses a static permittivity of 7.5 to 8.3 by axis.", "The remaining notes are on the crystal's structure and ground state.", "The gap in r²SCAN is typically 20 to 30% too narrow, by our tests."], "caution": "Some of these results are doubtful; see the notes after them.", "structure": {"cell": {"a": 5.564, "c": 27.142}, "sites": [["K", "6c", 0, 0, 0.127], ["K", "6c", 0, 0, 0.2863], ["Li", "6c", 0, 0, 0.4075], ["Al", "3a", 0, 0, 0], ["Al", "3b", 0, 0, 0.5], ["H", "18h", 0.1445, 0.8555, 0.4608], ["H", "18h", 0.1512, 0.8488, 0.0372]], "relaxed_in": "r²SCAN", "starting_structure": "a calculated one from the Materials Project"}, "values": {"host_band_gap_eV": 3.69, "stable_charges": [2, 0], "further_charges_may_be_stable": true, "transition_levels": [{"charges": "+2/0", "above_valence_band_eV": 2.71, "below_conduction_band_eV": 0.98}], "formation_energy_with_fermi_level_at_valence_band_top_eV": {"+2": -2.77, "+1": 0.09, "0": 2.65}, "formation_energy_with_fermi_level_in_mid_gap_eV": 0.92, "growth_for_these_energies": {"chemical_potentials_from_elements_at_0_K_eV": {"Al": 0.0, "Li": -0.41}, "in_equilibrium_with": ["solid LiH from the Materials Project", "solid K₂Al₃ (structure by analogy)", "solid KH from the Materials Project"]}, "capture_of_a_carrier": {"charge_before": 0, "captures": "hole", "zero_phonon_line_eV": 2.57, "relaxation_energy_eV": 1.11, "mean_phonon_energy_meV": 116, "huang_rhys_factor": null, "classical_barrier_to_nonradiative_capture_eV": 0.48, "emission_peak_if_radiative_eV": 1.46, "emission_width_at_300_K_eV": 0.85}}, "ground_state": {"method": "r²SCAN", "program": "our DFT code", "energy_above_hull_meV_per_atom": 0, "magnetic_order": "none"}, "notes_on_the_results": {"notes": ["Aligned by the mean electrostatic potential, HSE06's valence-band top lies 0.38 eV below r²SCAN's, and its conduction-band bottom 0.06 eV above r²SCAN's, whose gap is 3.25 eV with the supercell's settings. Unless it is said below, a deep level stays put while those edges move, so its depth changes by that edge's shift.", "The level (+2/0) takes more than one electron at once (negative U), and there the charge +1 lies 0.15 eV higher.", "At a charge of +2, it has 6 H at 1.72 to 1.81 Å, where Li had 6 H at 2.01 Å. At a charge of 0, it has 3 H at 1.83 Å, where Li had 6 H at 2.01 Å (of which 3 H are now 2.31 Å away).", "By these energies the crystal can't form from H₂ at 1000 K and 1 bar (−0.71 eV for H), so the growth that needs the least of that gas is taken, whether or not it is the best.", "At a charge of 0 the defect can capture a hole from the valence-band top, which frees 2.57 eV. The atoms then move, by 2.5 amu^½ Å in mass-weighted distance, and give 1.11 eV to phonons, so the emission peaks at 1.46 eV. Of that relaxation, 0.40 eV is the correction for the cell's size, mostly for the ions' polarisation beyond it. The motion and its forces are only those within the cell. By the forces that set off that motion, the phonons' mean energy is 116 meV, and so the Huang–Rhys factor is 9.6. That makes the band 0.85 eV wide at half its height in the cold, and 0.85 eV at 300 K. The two states' parabolas cross 0.48 eV up, which is the classical barrier to capture without light. Any error in HSE06's gap passes into these energies. This capture is at the level (+1/0), 2.57 eV above the valence-band top and 1.12 eV below the conduction-band bottom. That isn't among the levels above, since the state at a charge of +1 misses being stable by 0.15 eV where it comes nearest. In that state, with one unpaired electron and 34% of the atoms' spin on one Al, it has 6 H at 1.84 to 1.89 Å, where Li had 6 H at 2.01 Å. Stiff modes rule the phonons' mean energy, and far softer ones the atoms' motion, so that Huang–Rhys factor can't be trusted. In our tests in GaN, this method's emission peaks were 0.15 to 0.9 eV too low.", "No run was made at a negative charge, since the search stops where PBEsol shows no level of the defect's own for more electrons, so such a state isn't ruled out.", "With the Fermi level less than 1.38 eV above the valence-band top its energy is below zero, so it would form until it had pushed the Fermi level back.", "Only the nearest neighbours are listed, so longer bonds may be left out. HSE06 often makes so wide a gap too narrow, by a few tenths of an eV or, in the widest, by over 2 eV, so levels may lie further from one edge or both than is given, and one just inside the true gap may be missed. The edges' error also passes into the formation energies of charged states, and of those with a shallow or localised carrier."], "on_the_method": {"known_error": "This sort of defect wasn't checked systematically, but donors' levels deeper than 0.1 eV were 0.4 eV from measured ones on average, and anion vacancies' 0.6 eV; formation energies were 0.5 eV off for Schottky and Frenkel pairs, nearly all in halides, and a like calculation of neutral oxygen vacancies was 0.8 eV off."}}, "run_times": {"this_property": ["Our DFT code, r²SCAN single point (20 atoms, 32 k-points): 5 s on 4 vCPUs (AMD EPYC).", "Our DFT code, HSE06 single point with band energies (20 atoms, 25 k-points, bands at 1 k-point): 47 s on 16 vCPUs (AMD EPYC).", "Our DFT code, r²SCAN single point with band energies (20 atoms, 108 k-points, bands at 4 k-points): 7 s on 4 vCPUs (AMD EPYC).", "Our DFT code, r²SCAN DFPT Γ-point phonons, permittivity and Born charges with their ground state (20 atoms, 32 k-points, further k-points of its own for the field's response): 18 s on 16 vCPUs (AMD EPYC).", "pydefect, finite-size charge corrections, 10 runs: 2 to 3 s each on 4 vCPUs, summing to 25 s.", "Its runs, timed or not, include those on the perfect crystal, and any on an element, but not those behind its hull of competing phases."]}}